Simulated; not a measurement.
{"formula": "C8H16Au2N8Zn", "space_group": "C2/m", "property": "lattice thermal conductivity", "of": {"temperature_K": 300}, "method": {"name": "the phonons' Boltzmann equation with three-phonon, four-phonon and isotope scattering, and wave-like tunnelling between branches, on forces from r²SCAN+rVV10", "program": "The DFT code, phono3py 4.13 and FourPhonon 1.3, with our own scripts for the force constants", "known_error": "In our tests near 300 K, some in PBEsol, crystals that were too anharmonic for this method or had imaginary modes came out at 0.3 to 4 times the measured value."}, "notes": ["An element's sites are numbered in the order in which the structure lists them.", "Wavevectors q are in the reciprocal axes of the conventional cell. After ≡ comes the shortest equivalent one.", "The values leave out spin–orbit coupling.", "The remaining notes are on the crystal's structure and ground state.", "The gap in r²SCAN+rVV10 is typically 20 to 30% too narrow, by our tests.", "With spin–orbit coupling a gap in r²SCAN+rVV10 is usually too narrow, so it needn't be nearer the real one than the gap without."], "caution": "Some of these results are doubtful; see the notes after them.", "values": {"conductivity_W_per_m_K": null}, "structure": {"cell": {"a": 10.383, "b": 13.021, "c": 6.194, "beta": 121.41}, "sites": [["Zn", "2a", 0, 0, 0], ["Au", "2b", 0, 0.5, 0], ["Au", "2d", 0, 0.5, 0.5], ["C", "4h", 0, 0.3479, 0.5], ["C", "4i", 0.2842, 0, 0.8949], ["C", "8j", 0.0847, 0.2156, 0.0929], ["N", "4h", 0, 0.2587, 0.5], ["N", "4i", 0.1615, 0, 0.8541], ["N", "8j", 0.1234, 0.1226, 0.2502], ["H", "8j", 0.0913, 0.1328, 0.3788], ["H", "8j", 0.119, 0.2859, 0.206], ["H", "8j", 0.1433, 0.2122, -0.0107], ["H", "8j", 0.2368, 0.1114, 0.3484]], "relaxed_in": "r²SCAN+rVV10", "starting_structure": "a measured one from the Crystallography Open Database"}, "ground_state": {"method": "r²SCAN+rVV10", "program": "dft", "energy_above_hull_meV_per_atom": 156, "magnetic_order": "none"}, "notes_on_the_results": {"notes": ["The conductivity isn't settled, since the calculation gives its phonons a mean width of 40.3% of their frequencies, counting none as over 100%, which is too wide for the method, whose limit is 8%. That width may be the method's error, since the crystal has stiff bonds, with phonons up to 3514 cm⁻¹, and where such bonds swing, as in a molecular ion, this method can overstate four-phonon scattering. Without four-phonon scattering, whose calculated rates are unsure once they are so high, the mean width would be 6.8%. The fitted force constants give no imaginary phonon.", "Much of the heat would pass by tunnelling between modes, which this method overestimates in a crystal of weakly bound layers, chains or molecules. The solution itself came to 1.84 W/(m K), as a mean over directions. That and the figures below may be far off, and count as no values. In our tests, crystals that were too anharmonic mostly came out at 0.4 to 0.9 times their measured conductivities, but CuI at 4 times. The force constants were fitted to the forces in 70 randomly displaced supercells, with Born charges found by perturbation theory with r²SCAN.", "By direction, the solution came to 2.41 W/(m K) along a, 1.66 along b and 1.88 along c, and its principal values are 1.43, 1.66 and 2.44. The lowest lies 10° from the normal to a and b. The lowest isn't settled, since much of it is tunnelling between modes, which this method overestimates across weakly bound layers or chains. The middle principal value, 1.66, may be too high, since 95% of it is tunnelling between modes, which this method overestimates across weakly bound chains or molecules.", "The heat capacity is 1.82 MJ/(m³ K). In displacements as large as classical thermal motion's, the cubic forces are 16% of the harmonic ones. The strongest bonds set that figure, which says little of a loosely held atom. Over all the modes, most of which carry little heat, the phonons' widths are on average 40.3% of their frequencies, and would be 6.8% without four-phonon scattering. Four-phonon collisions make 59% of the scattering of those that carry the heat.", "Half of the heat is carried by phonons below 27 cm⁻¹, and nine tenths below 131, in a spectrum that reaches 3514 and whose widest gap runs from 2212 to 3032. Half is carried by free paths of over 1.7 nm, in modes that hold 1.2% of the heat capacity. Half is carried by phonons that are faster than 1.2 km/s, and half by those that live longer than 1.3 ps. These medians follow whichever modes still carry the heat, so more scattering can raise them.", "By frequency, in steps of 25 cm⁻¹ from zero, the shares of the heat are 45, 33, 6, 2, 3, 5, 1, 0 and 1%, with 4% above 225. By branch, counted from the lowest at each wavevector, the first 6 carry 24, 33, 8, 4, 7 and 2%, and the other 99 together 22%.", "These are the 8 modes with the largest shares of the heat on this mesh of 126 wavevectors, each with its number of equivalent wavevectors, its frequency, speed and lifetime, and their joint share: branch 2 at q = (0, 0, 1/7), ×2, 12 cm⁻¹, 2.5 km/s, 4.1 ps, 6.7%; branch 1 at q = (1/3, 0, −1/7), ×2, 11 cm⁻¹, 1.2 km/s, 9.2 ps, 4.7%; branch 2 at q = (0, 1/3, 0), ×2, 11 cm⁻¹, 1.2 km/s, 9.2 ps, 3.6%; branch 1 at q = (0, 1/3, 1/7), ×4, 12 cm⁻¹, 2.2 km/s, 1.3 ps, 3.0%; branch 2 at q = (1/3, 0, −1/7), ×2, 19 cm⁻¹, 1.9 km/s, 2.2 ps, 2.6%; branch 2 at q = (1/3, 1/3, 0), ×4, 26 cm⁻¹, 1.9 km/s, 1.3 ps, 2.3%; branch 1 at q = (1/3, 0, 0), ×2, 9 cm⁻¹, 0.96 km/s, 8.1 ps, 2.3%; branch 2 at q = (0, 1/3, 1/7), ×4, 18 cm⁻¹, 1.2 km/s, 3.3 ps, 2.2%. The modes nearest Γ also stand for the longer waves that the mesh misses, so their shares, and those of the lowest frequencies, depend on the mesh. The four-phonon rates are sampled at random, so the lifetime and share of a mode that is scattered mostly that way can be far off.", "It would be 15% higher without four-phonon scattering, the same with one isotope of each element, and the same by relaxation times. Tunnelling between modes gives 94% of it, or 1.7 W/(m K), which is left out of the shares of the heat above. In grains of 100 nm, whose walls scatter every phonon, it is 1.84 W/(m K), or 100% as much. That includes 1.7 W/(m K) of tunnelling, which was calculated again with the walls' scattering added to the modes' widths. Of the heat in those grains, tunnelling aside, half is carried below 27 cm⁻¹ and nine tenths below 133, and the lowest three branches carry 64%. Tunnelling isn't calculated again for the mean values without four-phonon scattering and with one isotope of each element, but is held at 1.7 W/(m K).", "By the fitted force constants, the lowest optical mode at Γ is 35 cm⁻¹, moving the atoms mostly along b, with 84% of its kinetic energy on Au (45% on Au2 and 39% on Au1); and the lowest mode of the waves that double the cell, at the zone-boundary point q = (1, 0, 0) ≡ (0, 1, 0), is 18 cm⁻¹, with 75% of its kinetic energy on Au (51% on Au1 and 24% on Au2). Under 40 cm⁻¹ the fit can be off by tens of cm⁻¹, and can hide a weak instability. A mode can be low because its atoms are heavy, so these shares needn't show which atom is held most loosely.", "At 300 K its phonons are strongly damped. Heat then also shifts their frequencies, which is left out, and can change the value by a third or more. The widths and the four-phonon share may be too high, and the conductivity too low, since the crystal has stiff bonds, with phonons up to 3514 cm⁻¹, and where such bonds swing, as in a molecular ion, this method can overstate four-phonon scattering. Hydrogen's zero-point motion is large, and its effect on the force constants is left out. In our test, r²SCAN gave LiH 1.5 times its measured conductivity, and NaH 3 times a pressed pellet's.", "In its harmonic spectrum, by frozen waves, a mode at Γ or on the zone's boundary is too soft, beside the calculation's noise, to be sure of its frequency or that it's real.", "The remaining notes are on the crystal's structure and ground state.", "Its volume ends 7% smaller than in the measured structure from which it began. The calculation leaves out thermal and zero-point expansion."]}, "run_times": {"this_property": ["Drawing of randomly displaced supercells: 5 s on 4 vCPUs (Intel Xeon).", "r²SCAN+rVV10 single point, 74 runs: from 5 s (105 atoms, 4 k-points) to 43 s (175 atoms, 4 k-points) on 16 vCPUs, summing to 19 min.", "r²SCAN DFPT permittivity and Born charges with their ground state (35 atoms, 45 k-points, 441-point k-mesh for the density and further k-points of its own for the field's response): 6.3 min on 16 vCPUs (Intel Xeon).", "phono3py and FourPhonon, phonon Boltzmann transport with three-phonon scattering and randomly sampled four-phonon processes, after a fit of force constants to given forces (35 atoms, 126 three-phonon q-points): 11 min on 16 vCPUs (Intel Xeon).", "Together these used 9.5 vCPU-hours."]}}